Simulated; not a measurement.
{"material": "amorphous B₀.₇In₀.₃O₁.₅ on GaN", "family": "amorphous insulators on GaN and silicon carbide", "design": {"channel": "GaN", "host": "B", "guest": "In", "share": 0.3, "nitrogen": 0}, "what": "one cell of amorphous B₀.₇In₀.₃O₁.₅", "formula": "In15B35O75", "method": "Quenched from the melt with the learned potential PET-MAD, which also gave the vibrations, and relaxed with its cell in r²SCAN (our DFT code). The gap with vibrations is from one snapshot, so its difference from the gap at rest is noisy. A gap is at Γ. It passes over one filled level for every 20 anions, and up to as many empty ones that are spread over fewer than ten atoms. The optical permittivity is from r²SCAN in VASP.", "check_against_measurements": {"summary": "Barriers for holes were compared with 18 photoemission values from three groups, mostly of simple oxides on GaN. A change of insulator within one group's values was 0.63 eV off, against 1.03 eV for predicting no change, but among the metal oxides alone it was hardly better than predicting no change. Barriers for electrons failed the same check (1.6 eV off, no better than no change), and oxynitrides, the interface's own dipole and the other properties are unchecked.", "properties": {"barrier for holes": {"bar": "missed, with an error in a change of 0.63 eV, where 0.5 was allowed and predicting no change gives 1.03", "least_change_taken_as_resolved": "0.65 eV"}}, "failed": {"barrier for electrons": "an error in a change of 1.63 eV, against a bar of 0.50 and 1.60 for predicting no change"}}, "known_limit": "Against 12 measured cases on GaN and SiC, ten of this method's conduction edges were within about 0.8 eV, as often high as low. MgO's was about 3 eV too low, and that of an oxide of Al and Ti 1.5 eV too high. So a change in the barrier for electrons between insulators was no better than predicting none.", "caveats": ["By our own rule, a cell is partly crystallised if its cations' strongest Bragg peak is over half a perfect crystal's. Glassy ones have 0.15 to 0.4 of it, and some lie between.", "The hybrid's gaps of these glasses can miss those of real films by about 2 eV either way. Silica's is 9.9 eV against a measured 8.9 (Afanas'ev and Stesmans, 2000), and MgO's barriers on GaN are 2.3 eV for holes and 0.1 for electrons, against a measured 1.2 and 2.8 (Supardan and colleagues, 2019)."], "quench_ps": 14.7, "partly_crystallised": false, "density_g_cm3": 3.548, "optical_permittivity_zz": 2.656, "gap_ev": {"r2scan": 3.189, "hse06": 4.365, "dielectric_dependent_pbe0": 6.429, "dielectric_dependent_pbe0_with_vibrations": 6.271}, "cations": {"B": {"anions_around": 3.029, "median_bond_angstrom": 1.372}, "In": {"anions_around": 5.467, "median_bond_angstrom": 2.151}}, "largest_force_left_ev_angstrom": 0.02, "structure_from_learned_potential": {"lattice_angstrom": [[11.611, 0.0, 0.0], [0.0, 11.611, 0.0], [0.0, 0.0, 11.611]], "sites_fractional": [["In", 0.6314, 0.0586, 0.2476], ["O", 0.1324, 0.1188, 0.4134], ["O", 0.8167, 0.2862, 0.523], ["O", 0.5681, 0.2852, 0.0212], ["O", 0.2265, 0.9405, 0.4481], ["O", 0.049, 0.5336, 0.3988], ["O", 0.2963, 0.458, 0.4969], ["In", 0.227, 0.2969, 0.1866], ["O", 0.5443, 0.552, 0.1054], ["O", 0.5384, 0.3351, 0.453], ["O", 0.7103, 0.5474, 0.8819], ["O", 0.5575, 0.6813, 0.885], ["O", 0.3414, 0.718, 0.388], ["O", 0.432, 0.4084, 0.6962], ["B", 0.8117, 0.0766, 0.6673], ["O", 0.6979, 0.327, 0.7234], ["B", 0.0235, 0.056, 0.6835], ["B", 0.2514, 0.5374, 0.0759], ["In", 0.6492, 0.2378, 0.5529], ["In", 0.1216, 0.4652, 0.5538], ["O", 0.6153, 0.9771, 0.9134], ["B", 0.0201, 0.6245, 0.7366], ["In", 0.7571, 0.9135, 0.9868], ["B", 0.4083, 0.0796, 0.5637], ["B", 0.077, 0.4582, 0.3079], ["In", 0.7187, 0.5271, 0.0664], ["B", 0.8335, 0.2846, 0.9638], ["O", 0.1853, 0.6397, 0.58], ["O", 0.3658, 0.8054, 0.7], ["B", 0.66, 0.2761, 0.0949], ["B", 0.7247, 0.229, 0.7813], ["B", 0.0225, 0.0795, 0.4016], ["O", 0.799, 0.9351, 0.3887], ["O", 0.7327, 0.6085, 0.2534], ["In", 0.3691, 0.3102, 0.5563], ["In", 0.0402, 0.6793, 0.2754], ["B", 0.4953, 0.8463, 0.2182], ["O", 0.8025, 0.7442, 0.0641], ["O", 0.3274, 0.6221, 0.7746], ["O", 0.0484, 0.9451, 0.6865], ["B", 0.4122, 0.9138, 0.6966], ["O", 0.7941, 0.8206, 0.8129], ["B", 0.7158, 0.8116, 0.7245], ["O", 0.6742, 0.221, 0.1931], ["In", 0.37, 0.5765, 0.6128], ["O", 0.2965, 0.4484, 0.1311], ["B", 0.0987, 0.7145, 0.5704], ["O", 0.755, 0.347, 0.0546], ["O", 0.318, 0.1191, 0.4916], ["O", 0.9159, 0.103, 0.7127], ["B", 0.3401, 0.7352, 0.7935], ["B", 0.3081, 0.7874, 0.3004], ["O", 0.1061, 0.8964, 0.9444], ["B", 0.5816, 0.4137, 0.3766], ["B", 0.1587, 0.853, 0.4126], ["O", 0.0113, 0.7283, 0.0956], ["O", 0.7354, 0.7522, 0.625], ["O", 0.1089, 0.1312, 0.6526], ["O", 0.3165, 0.1599, 0.2386], ["B", 0.7548, 0.6495, 0.5702], ["O", 0.6161, 0.8734, 0.7297], ["O", 0.9044, 0.2041, 0.0261], ["B", 0.756, 0.0132, 0.4679], ["B", 0.4417, 0.6522, 0.3905], ["O", 0.0077, 0.7081, 0.6473], ["O", 0.6833, 0.469, 0.4002], ["O", 0.488, 0.6147, 0.4879], ["O", 0.4236, 0.3036, 0.8772], ["B", 0.0166, 0.1853, 0.0437], ["B", 0.2265, 0.0576, 0.4472], ["O", 0.7505, 0.6573, 0.4483], ["O", 0.9084, 0.7955, 0.3046], ["O", 0.0886, 0.2791, 0.0669], ["O", 0.0582, 0.5118, 0.2027], ["O", 0.3198, 0.7779, 0.903], ["In", 0.9701, 0.8464, 0.8045], ["O", 0.1674, 0.5358, 0.9892], ["O", 0.4794, 0.062, 0.1617], ["B", 0.1064, 0.242, 0.6167], ["O", 0.568, 0.8777, 0.3058], ["B", 0.9043, 0.6842, 0.0667], ["O", 0.1837, 0.8052, 0.3017], ["O", 0.3791, 0.2095, 0.0533], ["In", 0.4459, 0.7007, 0.0194], ["O", 0.2871, 0.6516, 0.0984], ["O", 0.5188, 0.482, 0.8628], ["O", 0.7632, 0.2164, 0.8876], ["In", 0.7217, 0.7926, 0.2366], ["O", 0.4855, 0.6322, 0.2814], ["B", 0.459, 0.3959, 0.8106], ["O", 0.0155, 0.2914, 0.5548], ["O", 0.0855, 0.7907, 0.4796], ["B", 0.4584, 0.2653, 0.9851], ["O", 0.011, 0.5109, 0.7129], ["O", 0.005, 0.9674, 0.3643], ["B", 0.0315, 0.9804, 0.9816], ["O", 0.4098, 0.9675, 0.5913], ["O", 0.7133, 0.1298, 0.7074], ["O", 0.5459, 0.8054, 0.1203], ["O", 0.3738, 0.8449, 0.2261], ["O", 0.4765, 0.1676, 0.6001], ["O", 0.8927, 0.5671, 0.0509], ["O", 0.7491, 0.9541, 0.1606], ["O", 0.5268, 0.4323, 0.273], ["B", 0.7225, 0.5755, 0.3685], ["B", 0.5669, 0.9405, 0.8167], ["O", 0.9315, 0.1471, 0.4281], ["B", 0.518, 0.537, 0.22], ["B", 0.9178, 0.2425, 0.5005], ["O", 0.0665, 0.0768, 0.0417], ["B", 0.9066, 0.9006, 0.3552], ["O", 0.8031, 0.0038, 0.5759], ["O", 0.0276, 0.6761, 0.8436], ["O", 0.1942, 0.3139, 0.6379], ["In", 0.021, 0.4423, 0.0239], ["O", 0.6721, 0.087, 0.4343], ["O", 0.9009, 0.3735, 0.9038], ["In", 0.1597, 0.7263, 0.9769], ["In", 0.8203, 0.4612, 0.7626], ["B", 0.5934, 0.5724, 0.8684], ["O", 0.779, 0.5495, 0.6197], ["O", 0.1213, 0.3537, 0.3223], ["B", 0.3962, 0.1402, 0.1542], ["O", 0.9215, 0.9684, 0.9387], ["O", 0.4538, 0.9687, 0.7918]]}, "structure_after_r2scan": {"lattice_angstrom": [[11.661, -0.026, 0.087], [-0.026, 11.684, -0.114], [0.087, -0.114, 11.34]], "sites_fractional": [["In", 0.6318, 0.0587, 0.2485], ["O", 0.1304, 0.1172, 0.4164], ["O", 0.8161, 0.2885, 0.526], ["O", 0.5712, 0.2899, 0.0242], ["O", 0.2267, 0.9418, 0.4477], ["O", 0.0488, 0.5367, 0.3992], ["O", 0.2981, 0.4568, 0.493], ["In", 0.2269, 0.2971, 0.1833], ["O", 0.5434, 0.55, 0.0989], ["O", 0.5382, 0.3318, 0.448], ["O", 0.7121, 0.547, 0.8788], ["O", 0.5614, 0.6823, 0.8794], ["O", 0.3412, 0.7182, 0.388], ["O", 0.4288, 0.4091, 0.6952], ["B", 0.8065, 0.0748, 0.6725], ["O", 0.6908, 0.3251, 0.7273], ["B", 0.017, 0.0592, 0.6867], ["B", 0.2513, 0.5363, 0.0716], ["In", 0.648, 0.2387, 0.552], ["In", 0.1234, 0.4614, 0.5488], ["O", 0.6184, 0.983, 0.918], ["B", 0.0169, 0.6234, 0.7351], ["In", 0.7585, 0.9122, 0.9857], ["B", 0.4074, 0.0814, 0.5646], ["B", 0.0749, 0.4588, 0.3063], ["In", 0.7209, 0.5264, 0.064], ["B", 0.8343, 0.2842, 0.9659], ["O", 0.184, 0.6362, 0.5857], ["O", 0.3713, 0.8087, 0.7004], ["B", 0.6609, 0.2785, 0.1004], ["B", 0.7188, 0.2285, 0.7851], ["B", 0.021, 0.0765, 0.4056], ["O", 0.7982, 0.9311, 0.3899], ["O", 0.7312, 0.607, 0.2452], ["In", 0.3677, 0.309, 0.5522], ["In", 0.0425, 0.6784, 0.2744], ["B", 0.4999, 0.8446, 0.218], ["O", 0.8092, 0.7467, 0.0625], ["O", 0.3289, 0.6292, 0.7809], ["O", 0.0402, 0.9485, 0.6802], ["B", 0.4157, 0.9175, 0.6972], ["O", 0.7946, 0.8213, 0.812], ["B", 0.7144, 0.8119, 0.7244], ["O", 0.6712, 0.2227, 0.1996], ["In", 0.3683, 0.5754, 0.6155], ["O", 0.2944, 0.4479, 0.1271], ["B", 0.0993, 0.7108, 0.5704], ["O", 0.758, 0.3479, 0.0619], ["O", 0.315, 0.1202, 0.4954], ["O", 0.9096, 0.1056, 0.7168], ["B", 0.3449, 0.7423, 0.797], ["B", 0.3107, 0.7849, 0.2973], ["O", 0.106, 0.896, 0.9421], ["B", 0.5792, 0.4104, 0.3699], ["B", 0.1633, 0.8515, 0.4118], ["O", 0.0157, 0.7264, 0.0946], ["O", 0.7311, 0.7479, 0.6245], ["O", 0.1037, 0.1359, 0.6642], ["O", 0.3157, 0.1648, 0.2446], ["B", 0.7499, 0.6453, 0.568], ["O", 0.6174, 0.8767, 0.7302], ["O", 0.9059, 0.2048, 0.0261], ["B", 0.7543, 0.0092, 0.4717], ["B", 0.441, 0.653, 0.3911], ["O", 0.0039, 0.7056, 0.6444], ["O", 0.6817, 0.4651, 0.3906], ["O", 0.4868, 0.6174, 0.4898], ["O", 0.4278, 0.3055, 0.8787], ["B", 0.0178, 0.1868, 0.042], ["B", 0.2249, 0.0577, 0.4488], ["O", 0.7464, 0.6536, 0.4436], ["O", 0.9095, 0.7916, 0.3071], ["O", 0.0894, 0.2811, 0.063], ["O", 0.0544, 0.5085, 0.1993], ["O", 0.3256, 0.7876, 0.9094], ["In", 0.9713, 0.8454, 0.8019], ["O", 0.1687, 0.536, 0.9831], ["O", 0.478, 0.0621, 0.1679], ["B", 0.1038, 0.2432, 0.6223], ["O", 0.5692, 0.8776, 0.3088], ["B", 0.9084, 0.6844, 0.0631], ["O", 0.1875, 0.8041, 0.2969], ["O", 0.3839, 0.2109, 0.0569], ["In", 0.4484, 0.699, 0.019], ["O", 0.2881, 0.6495, 0.0961], ["O", 0.521, 0.4841, 0.8605], ["O", 0.7605, 0.2165, 0.8917], ["In", 0.7241, 0.7925, 0.2387], ["O", 0.4857, 0.6317, 0.2791], ["B", 0.4605, 0.3973, 0.8104], ["O", 0.013, 0.2911, 0.5607], ["O", 0.0924, 0.7872, 0.4796], ["B", 0.4625, 0.2679, 0.9877], ["O", 0.0055, 0.5101, 0.7109], ["O", 0.004, 0.9646, 0.3678], ["B", 0.033, 0.9816, 0.9808], ["O", 0.4102, 0.9698, 0.5901], ["O", 0.7077, 0.1294, 0.7096], ["O", 0.5533, 0.8032, 0.118], ["O", 0.379, 0.8415, 0.2231], ["O", 0.4758, 0.1695, 0.5991], ["O", 0.8948, 0.5684, 0.0446], ["O", 0.7509, 0.9542, 0.1629], ["O", 0.52, 0.4318, 0.2689], ["B", 0.7199, 0.5718, 0.3611], ["B", 0.5688, 0.9458, 0.8198], ["O", 0.9301, 0.1438, 0.4339], ["B", 0.5149, 0.5356, 0.2153], ["B", 0.9164, 0.242, 0.505], ["O", 0.0681, 0.0794, 0.0411], ["B", 0.9068, 0.8971, 0.3583], ["O", 0.7997, 0.9983, 0.5813], ["O", 0.0292, 0.6771, 0.8432], ["O", 0.1932, 0.3146, 0.6371], ["In", 0.0224, 0.4429, 0.0174], ["O", 0.6738, 0.0847, 0.4382], ["O", 0.8997, 0.3709, 0.9008], ["In", 0.1634, 0.7269, 0.9741], ["In", 0.82, 0.4557, 0.7565], ["B", 0.5963, 0.5734, 0.8645], ["O", 0.7718, 0.5457, 0.6167], ["O", 0.1206, 0.3566, 0.3247], ["B", 0.3977, 0.1419, 0.1596], ["O", 0.9232, 0.9697, 0.9387], ["O", 0.4571, 0.974, 0.7941]]}, "run_times": ["r²SCAN and HSE06 on the channel's crystal in our DFT code (4 atoms): 11 s on 16 vCPUs (Intel Xeon).", "melt, quench and vibrations of the glass with PET-MAD, 6 runs (125 atoms): 3,829 to 4,090 s each on 4 vCPUs (AMD EPYC).", "r²SCAN relaxation of the glass in our DFT code, 6 runs (125 atoms): 178 to 746 s each on 16 vCPUs (AMD EPYC).", "levels of the glass in our DFT code, once with HSE06 and twice with dielectric-dependent PBE0, 6 runs (125 atoms): 218 to 425 s each on 16 vCPUs (AMD EPYC, Intel Xeon).", "melt and quench of the insulator on the channel with PET-MAD, 10 runs (312 atoms): 775 to 1,679 s each on 16 vCPUs (AMD EPYC, Intel Xeon).", "r²SCAN relaxation of the stack in our DFT code, 10 runs (402 atoms): 440 to 1,027 s each on 16 vCPUs (AMD EPYC, Intel Xeon)."]}